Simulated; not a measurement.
{"formula": "B6P", "space_group": "R-3m", "property": "surface energy and band edges", "of": {"face": "(0 0 0 1)", "terminations": ["P, with 3 B at 0.51 Å and 3 B at 1.19 Å beneath it as cut", "3 B, with 3 B at 1.17 Å beneath it as cut"]}, "method": {"name": "r²SCAN on a slab", "program": "dft"}, "notes": ["The cut breaks 29.1 B–B (1.77 to 1.80 Å) and 3.2 P–P (2.24 Å) bonds per nm², for the two new faces together.", "The slab's two sides differ, so its energy and stress are their means, and any pair of numbers is in the order of the terminations.", "The slab is bare and stoichiometric. A learned potential (PET-OMat) chose its cut.", "The remaining notes are on the crystal's structure and ground state.", "The gap in r²SCAN is typically 20 to 30% too narrow, by our tests."], "caution": "Some of these results are doubtful; see the notes after them.", "structure": {"cell": {"a": 5.98, "c": 11.829}, "sites": [["B", "18h", 0.1046, 0.8954, 0.3826], ["B", "18h", 0.1555, 0.8445, 0.5284], ["P", "6c", 0, 0, 0.0949]], "relaxed_in": "r²SCAN", "starting_structure": "a calculated one from the Materials Project", "slab": {"atoms": 140, "thickness_A": 19.7, "surface_cell": {"a": 5.98, "b": 10.36, "gamma": 90.0}}}, "values": {"mean_surface_energy_J_per_m2": null, "ionisation_energy_eV": null, "electron_affinity_eV": null}, "ground_state": {"method": "r²SCAN", "program": "dft", "energy_above_hull_meV_per_atom": 0, "magnetic_order": "none"}, "notes_on_the_results": {"notes": ["As cut, the slab has an electric field inside, from a polar cut or from charge that passes between its sides, and it wasn't relaxed. Another termination of this face needn't have one. Such a field tilts a slab's levels, and makes its energy depend on its thickness. So its figures are unreliable, and none is given as a value."], "on_the_method": {"known_error": "None applies, since it gives no value."}}, "run_times": {"this_property": ["The learned potential PET-OMat, first guess at the structure, which DFT may not use (14 atoms): 8 s on 4 vCPUs (AMD EPYC).", "The learned potential PET-OMat, screening and relaxations of candidate slabs, 3 runs (at most 128 atoms): from 78 s (1 face) to 3.9 min (12 faces) on 16 vCPUs, summing to 6.8 min.", "r²SCAN relaxation in a fixed cell, 6 runs (cell with vacuum): from 9 s (42 atoms, 9 k-points, 6 steps) to 46 s (140 atoms, 6 k-points, 5 steps) on 16 vCPUs (AMD EPYC), summing to 2.0 min.", "r²SCAN single point, 9 runs: from 8 s (42 atoms, 16 k-points, cell with vacuum) to 3.3 min (140 atoms, 60 k-points, cell with vacuum) on 16 vCPUs (AMD EPYC), summing to 6.4 min.", "r²SCAN single point, 7 runs: from 7 s (14 atoms, 112 k-points) to 18 s (42 atoms, 16 k-points, cell with vacuum) on 4 vCPUs (AMD EPYC), summing to 77 s.", "r²SCAN single point with band energies, 3 runs (cell with vacuum): from 15 s (70 atoms, 16 k-points, bands at 12 k-points) to 1.8 min (140 atoms, 12 k-points, bands at 22 k-points) on 16 vCPUs (AMD EPYC), summing to 2.5 min.", "r²SCAN single point with band energies, 2 runs (14 atoms, bands at 1 k-point): 5 s (80 k-points) and 5 s (4×4×4 k-mesh) on 4 vCPUs (AMD EPYC).", "HSE06 single point with band energies (14 atoms, 80 k-points, bands at 4 k-points): 16 s on 16 vCPUs (Intel Xeon).", "HSE06 single point, 3 runs (cell with vacuum): from 66 s (42 atoms, 9 k-points) to 12 min (84 atoms, 6 k-points) on 16 vCPUs (AMD EPYC), summing to 14 min.", "Together these used 8.8 vCPU-hours.", "These runs were for 4 cuts of its faces together."]}}